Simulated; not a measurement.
{"formula": "Sr4Sn3O10", "space_group": "I4/mmm", "property": "vacancy", "of": {"defect": "Sr vacancy", "charge": 0}, "method": {"name": "r²SCAN supercell, relaxed in a fixed cell", "program": "dft", "known_error": "In 25 pure metals the vacancy's energy was 0.3 eV from the measured one on average and up to 1.1 eV off, and five vacancies other than O's in compounds with a gap were 0.2 to 1.1 eV too low; no alloy or metallic compound was checked, and of magnetic compounds only two oxides, whose O vacancies were 0.3 and 0.9 eV too high."}, "notes": ["Only the neutral defect was calculated, though in a crystal with a gap a charged one may cost less.", "An element's sites are numbered in the order in which the structure lists them.", "The values leave out spin–orbit coupling.", "The remaining notes are on the crystal's structure and ground state.", "The gap in r²SCAN is typically 20 to 30% too narrow, by our tests."], "values": {"formation_energy_with_its_atom_put_in_its_element_eV": null, "element_as": null, "change_of_net_moment_muB": null}, "structure": {"cell": {"a": 4.063, "c": 28.78}, "sites": [["Sr", "4e", 0, 0, 0.2963], ["Sr", "4e", 0, 0, 0.4304], ["Sn", "2a", 0, 0, 0], ["Sn", "4e", 0, 0, 0.1416], ["O", "4c", 0, 0.5, 0], ["O", "4e", 0, 0, 0.0706], ["O", "4e", 0, 0, 0.2126], ["O", "8g", 0, 0.5, 0.14]], "relaxed_in": "r²SCAN", "starting_structure": "a calculated one from the Open Quantum Materials Database"}, "ground_state": {"method": "r²SCAN", "program": "dft", "energy_above_hull_meV_per_atom": 20, "magnetic_order": "none"}, "notes_on_the_results": {"notes": ["Its energy isn't settled. The crystal itself has a lower form, into which the defect lets it relax. With the atom put back, the supercell of 136 atoms relaxes to 19 meV per atom under the crystal, or 2.64 eV in all. There O has moved furthest, by 0.38 Å, and to within 0.1 Å the space group is P2_1/c. In a supercell of 136 atoms that repeats every 11.5 Å, the calculation gave 9.29 eV for the vacancy on Sr1, against fcc Sr (space group Fm-3m, ferromagnetic in r²SCAN, unlike the real metal; the moments lower that metal by about 8 meV per Sr atom). That is after 0.38 eV was taken off, by an estimate, for electrons or holes that crowd the bands. The vacancy is set against the supercell relaxed without it, which lies 2.64 eV under the undistorted crystal. A lone vacancy's energy in this crystal may be very different, so nothing here counts as a value. A learned potential (PET-OMat) finds the crystal itself ready to distort, as DFT does, so DFT started from the undistorted crystal. There was no general search for other minima, and one may be lower. Seven further starting structures for DFT had a new bond between two of the vacancy's anions. One of those gave the lowest form, though those anions moved apart again. Its lead over the other forms may include the crystal's own gain."]}, "run_times": {"this_property": ["The learned potential PET-OMat, relaxations of a supercell with a vacancy (135 atoms, 2 defect positions): 2.3 min on 16 vCPUs (Intel Xeon).", "r²SCAN relaxation in a fixed cell, 15 runs (4 k-points): from 60 s (135 atoms, 7 steps) to 5.0 min (135 atoms, spin-polarised, 13 steps) on 16 vCPUs, summing to 33 min.", "r²SCAN single point, 23 runs: from 60 s to 2.2 min (both of those: 135 atoms, 4 k-points, spin-polarised) on 16 vCPUs, summing to 30 min.", "r²SCAN single point, 2 runs (17 atoms): 12 s (32 k-points) and 12 s (96 k-points) on 4 vCPUs (AMD EPYC).", "Together these used 18 vCPU-hours.", "Its runs, timed or not, include those on the perfect crystal, but not any shared ones behind its element's energy."]}}